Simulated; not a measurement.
{"formula": "Mg2CdZnS4", "space_group": "I-42m", "property": "shifts of the vibrations at Γ with pressure", "method": {"name": "harmonic modes at Γ, from force constants by perturbation theory in r²SCAN, in cells with 2% less and more volume, with the shape and atoms relaxed", "program": "The DFT code, with our own scripts for the modes and their slopes", "known_error": "In our tests on 14 insulators without moments, half of 62 measured slopes, all under 10 cm⁻¹ per GPa, were met within 0.4, and nine in ten within 1.1."}, "notes": ["A Grüneisen parameter is −d ln ν/d ln V, and a slope is that times the frequency over the bulk modulus, both at zero pressure and 0 K.", "In our tests, two codes' Grüneisen parameters differed by up to 0.15 for lines above 170 cm⁻¹, and mostly by up to 0.4 for those from 90 to 150, and none under 90 was compared. For a line near 90 cm⁻¹ that pressure softens fast, they were −5.9 and −4.4.", "Polar modes are taken at their transverse frequencies.", "The remaining notes are on the crystal's structure and ground state.", "The gap in r²SCAN is typically 20 to 30% too narrow, by our tests."], "values": {"highest_mode_slope_cm-1_per_GPa": 10.1, "highest_mode_gruneisen_parameter": 1.87, "least_gruneisen_parameter_of_modes_from_50_cm-1": -1.1, "modes": [{"frequency_cm-1": 80, "symmetry": "B2", "allowed_in": "Raman and infrared", "gruneisen_parameter": -0.3, "slope_cm-1_per_GPa": -0.3, "kinetic_energy_and_motion": "Cd 50%, Zn 37%"}, {"frequency_cm-1": 90, "symmetry": "E", "allowed_in": "Raman and infrared", "gruneisen_parameter": -1.1, "slope_cm-1_per_GPa": -1.6, "kinetic_energy_and_motion": "Cd 43%, S 32%, Mg 25%"}, {"frequency_cm-1": 124, "symmetry": "E", "allowed_in": "Raman and infrared", "gruneisen_parameter": -0.3, "slope_cm-1_per_GPa": -0.6, "kinetic_energy_and_motion": "Zn 57%, S 20%"}, {"frequency_cm-1": 150, "symmetry": "B1", "allowed_in": "Raman", "gruneisen_parameter": -0.7, "slope_cm-1_per_GPa": -1.5, "kinetic_energy_and_motion": "Mg 58%, S 42%"}, {"frequency_cm-1": 220, "symmetry": "B2", "allowed_in": "Raman and infrared", "gruneisen_parameter": 1.19, "slope_cm-1_per_GPa": 4.1, "kinetic_energy_and_motion": "S 39%, Zn 35%, Cd 16%"}, {"frequency_cm-1": 231, "symmetry": "E", "allowed_in": "Raman and infrared", "gruneisen_parameter": 0.91, "slope_cm-1_per_GPa": 3.3, "kinetic_energy_and_motion": "S 52%, Mg 28%"}, {"frequency_cm-1": 266, "symmetry": "E", "allowed_in": "Raman and infrared", "gruneisen_parameter": 1.66, "slope_cm-1_per_GPa": 6.9, "kinetic_energy_and_motion": "S 73%, Zn 17%; stretches Zn–S"}, {"frequency_cm-1": 274, "symmetry": "A2", "allowed_in": "neither Raman nor infrared", "gruneisen_parameter": 1.24, "slope_cm-1_per_GPa": 5.3, "kinetic_energy_and_motion": "S 100%; stretches Mg–S"}, {"frequency_cm-1": 280, "symmetry": "A1", "allowed_in": "Raman", "gruneisen_parameter": 1.2, "slope_cm-1_per_GPa": 5.3, "kinetic_energy_and_motion": "S 100%"}, {"frequency_cm-1": 302, "symmetry": "B2", "allowed_in": "Raman and infrared", "gruneisen_parameter": 1.52, "slope_cm-1_per_GPa": 7.2, "kinetic_energy_and_motion": "S 82%; stretches Zn–S"}, {"frequency_cm-1": 302, "symmetry": "A1", "allowed_in": "Raman", "gruneisen_parameter": 1.27, "slope_cm-1_per_GPa": 6.0, "kinetic_energy_and_motion": "S 100%; stretches Zn–S"}, {"frequency_cm-1": 333, "symmetry": "E", "allowed_in": "Raman and infrared", "gruneisen_parameter": 1.82, "slope_cm-1_per_GPa": 9.5, "kinetic_energy_and_motion": "Mg 61%, S 39%; stretches Mg–S"}, {"frequency_cm-1": 336, "symmetry": "B2", "allowed_in": "Raman and infrared", "gruneisen_parameter": 1.44, "slope_cm-1_per_GPa": 7.5, "kinetic_energy_and_motion": "Mg 69%, S 31%; stretches Mg–S"}, {"frequency_cm-1": 346, "symmetry": "E", "allowed_in": "Raman and infrared", "gruneisen_parameter": 1.83, "slope_cm-1_per_GPa": 9.9, "kinetic_energy_and_motion": "Mg 52%, S 48%; stretches Mg–S"}, {"frequency_cm-1": 348, "symmetry": "B1", "allowed_in": "Raman", "gruneisen_parameter": 1.87, "slope_cm-1_per_GPa": 10.1, "kinetic_energy_and_motion": "S 58%, Mg 42%; stretches Mg–S"}], "bulk_modulus_GPa": 64, "percent_change_of_axes_for_1_percent_of_volume": {"a": 0.32, "c": 0.37}}, "structure": {"cell": {"a": 5.669, "c": 11.184}, "sites": [["Mg", "4d", 0, 0.5, 0.25], ["Cd", "2a", 0, 0, 0], ["Zn", "2b", 0, 0, 0.5], ["S", "8i", 0.2348, 0.2348, 0.3748]], "relaxed_in": "r²SCAN", "starting_structure": "a calculated one from the Alexandria database"}, "ground_state": {"method": "r²SCAN", "program": "dft", "energy_above_hull_meV_per_atom": 22, "magnetic_order": "none"}, "notes_on_the_results": {"notes": ["A separate calculation of its harmonic spectrum, by frozen waves, found no imaginary mode at its own wavevectors."]}, "run_times": {"this_property": ["r²SCAN relaxation in a fixed cell, 5 runs (8 atoms, 200 k-points): from 15 s (1 step) to 23 s (2 steps) on 4 vCPUs (AMD EPYC), summing to 92 s.", "r²SCAN DFPT Γ-point phonons with their ground state, 3 runs (8 atoms, 75 k-points): 14 to 16 s each on 16 vCPUs (AMD EPYC), summing to 45 s.", "Together these used 18 vCPU-minutes."]}}